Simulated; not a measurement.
{"formula": "MnNiRuZn", "space_group": "P4mm", "property": "electric field gradients and quadrupole couplings", "method": {"name": "r²SCAN", "program": "our DFT code", "known_error": "In our tests on 74 crystals, none a known magnet or with a U, 83 quadrupole couplings lay typically 10% from the measured ones, but small ones can be far off, and in four salts with nearly degenerate d orbitals Fe's Mössbauer splittings were mostly 1.6 to 3 times too large."}, "notes": ["The gradients are for atoms at rest. Vzz is the tensor's principal value of largest size. A coupling is the size of eQVzz/h, for the isotope's tabulated quadrupole moment Q (Stone, IAEA, INDC(NDS)-0833, 2021).", "The gradient at Ni is less sure than the known error says. In our repeats of gradients over 0.3 × 10²¹ V/m² that passed our other checks, our DFT code's and VASP's sizes differed by over a quarter at 17 of 48 sites of Ni and 12 of 44 of Ir, against 4% of all others.", "The gradients are those of the magnetic state, whose order, uneven filling of the orbitals or slight distortion can give a site a gradient or an asymmetry that the structure's symmetry forbids. Where it makes a site's atoms differ, the largest is given. An NQR line leaves out the hyperfine field of that order, which would split it.", "The remaining notes are on the crystal's structure and ground state.", "r²SCAN can give a metal moments that are too large, or that the real one lacks, and can choose the wrong order."], "caution": "Some of these results are doubtful; see the notes after them.", "structure": {"cell": {"a": 2.93, "c": 5.877}, "sites": [["Mn", "1a", 0, 0, 0], ["Ni", "1b", 0.5, 0.5, 0.243], ["Ru", "1b", 0.5, 0.5, 0.7521], ["Zn", "1a", 0, 0, 0.4764]], "relaxed_in": "r²SCAN", "starting_structure": "a calculated one from the Alexandria database"}, "values": {"sites": {"Mn": {"Vzz_1e21_V_per_m2": 0.94, "asymmetry": 0.0, "Vzz_axis": "along c (towards a neighbouring Zn)", "isotope": "55Mn", "quadrupole_coupling_size_MHz": 7.53, "highest_NQR_line_MHz": 2.26}, "Ni": {"Vzz_1e21_V_per_m2": -4.09, "asymmetry": 0.0, "isotope": "61Ni", "quadrupole_coupling_size_MHz": 16.0, "highest_NQR_line_MHz": 8.02}, "Ru": {"Vzz_1e21_V_per_m2": -2.39, "asymmetry": 0.0, "isotope": "101Ru", "quadrupole_coupling_size_MHz": 26.6, "highest_NQR_line_MHz": 7.98}, "Zn": {"Vzz_1e21_V_per_m2": -0.38, "asymmetry": 0.0, "isotope": "67Zn", "quadrupole_coupling_size_MHz": 1.13, "highest_NQR_line_MHz": 0.339}}}, "ground_state": {"method": "r²SCAN", "program": "our DFT code", "energy_above_hull_meV_per_atom": 47, "magnetic_order": "ferromagnetic"}, "notes_on_the_results": {"notes": ["By Löwdin's projections, Mn's d orbitals hold 5.62 electrons, and dxy + dx²−y² − (dxz + dyz)/2 − dz² is +0.03, with z along the axis of Vzz. These counts move charge from anions to cations, so they compare only between sites with like neighbours, and to about 0.03 electron. A positive imbalance makes Vzz more positive, but uneven p orbitals, which aren't counted, often outweigh it.", "At Ni, Ru and Zn, a coarser mesh of k-points may change the gradient by up to a quarter, or by 0.04 × 10²¹ V/m² where it is small."]}, "run_times": {"this_property": ["Our DFT code, r²SCAN single point with electric field gradients, 2 runs (4 atoms, spin-polarised): 64 s (7,938 k-points) and 2.6 min (20,184 k-points) on 16 vCPUs (AMD EPYC).", "Our DFT code, r²SCAN single point (4 atoms, 4,096 k-points, spin-polarised): 2.6 min on 4 vCPUs (AMD EPYC).", "Together these used 68 vCPU-minutes."]}}